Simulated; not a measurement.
{"formula": "Pd8ZnAl2", "space_group": "Immm", "property": "plasma frequency and Fermi velocity", "method": {"name": "r²SCAN", "program": "The DFT code and BoltzTraP2 26.3.1", "known_error": "In our tests on 28 metals, its plasma frequencies missed the measured ones by 13% in the median and were mostly too high, most of all in the magnets Fe and FeSn, at 1.7 and 2.6 times the measured."}, "notes": ["BoltzTraP2 interpolated the bands from 4163 irreducible k-points. The sums over the Fermi surface are at 300 K, without spin–orbit coupling. The plasma frequency is Drude's, unscreened. All electrons are taken to have one mean free path λ, which isn't calculated. Correlations that make electrons heavier are left out."], "values": {"plasma_frequency_eV": 4.35, "rms_fermi_velocity_1e5_m_per_s": 5.36, "resistivity_times_mean_free_path_1e-16_ohm_m2": 15.7, "lowest_plasma_frequency_eV": 3.94, "highest_plasma_frequency_eV": 4.67, "resistivity_times_mean_free_path_along_best_axis_1e-16_ohm_m2": 13.9, "resistivity_times_mean_free_path_along_worst_axis_1e-16_ohm_m2": 18.4}, "structure": {"cell": {"a": 4.074, "b": 6.931, "c": 11.532}, "sites": [["Pd", "4g", 0, 0.3099, 0], ["Pd", "4i", 0, 0, 0.143], ["Pd", "8l", 0, 0.2189, 0.3407], ["Zn", "2b", 0, 0.5, 0.5], ["Al", "4j", 0.5, 0, 0.3034]], "relaxed_in": "r²SCAN", "starting_structure": "a calculated one from the Alexandria database"}, "ground_state": {"method": "r²SCAN", "program": "dft", "energy_above_hull_meV_per_atom": 40, "magnetic_order": "none"}, "notes_on_the_results": {"notes": ["The plasma frequency is 4.67 eV along a, 4.42 along b and 3.94 along c, with a root mean square of 4.35. On their own k-mesh, these sums have 0.37 states per eV and atom at the Fermi level.", "The resistivity times λ is 13.9 × 10⁻¹⁶ Ω m² along a, 15.3 along b and 18.4 along c, with a harmonic mean of 15.7."]}, "run_times": {"this_property": ["r²SCAN single point with band energies, 14 runs (11 atoms, 300 k-points): from 12 s (bands at 560 k-points) to 80 s (bands at 320 k-points) on 16 vCPUs, summing to 6.7 min.", "BoltzTraP2, band interpolation and Boltzmann transport, 4 runs (11 atoms): from 7 s (6 bands, 93 irreducible k-points) to 21 s (7 bands, 1,513 irreducible k-points) on 4 vCPUs (AMD EPYC), summing to 47 s.", "BoltzTraP2, band interpolation and Boltzmann transport (11 atoms, 7 bands, 4,163 irreducible k-points): 69 s on 32 vCPUs (AMD EPYC).", "Together these used 2.4 vCPU-hours."]}}